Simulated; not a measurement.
{"formula": "K2Ti6O13", "space_group": "C2/m", "property": "the gap and the moments in HISS, a hybrid with two range separations", "method": {"name": "a middle-range hybrid, starting from the crystal as relaxed in r²SCAN", "program": "dft", "run_in": "HISS", "in_general": "HISS has exact exchange only at middle range (Lucero et al., 2012). Spin–orbit coupling and zero-point motion are left out. Allowing for those, in our tests it usually beat HSE06 in main-group semiconductors above 1.5 eV (tetrahedral ones mostly within 0.3), copper and silver halides, and wide-gap ionic crystals, though there it stays too narrow. Narrower gaps were too wide, and transition-metal oxides' by up to 3 eV. The DFT code gives the levels and the moments, and our own scripts find the band edges among them.", "caveats": ["The authors of HISS fitted its three parameters partly to the band gaps of a small set of solids, and this crystal may have been among them."]}, "notes": ["The DFT code calculated the crystal as relaxed in r²SCAN, with no atom moved, in HISS, which has exact exchange only at middle range, on PBE: at most 36%, where two electrons are 0.8 Å apart, and none where they meet or are far apart."], "structure": {"cell": {"a": 15.625, "b": 3.787, "c": 9.138, "beta": 99.81}, "sites": [["K", "4i", 0.4545, 0, 0.2448], ["Ti", "4i", 0.1146, 0, 0.0965], ["Ti", "4i", 0.1709, 0, 0.4376], ["Ti", "4i", 0.2319, 0, 0.7761], ["O", "2a", 0, 0, 0], ["O", "4i", 0.0779, 0, 0.2908], ["O", "4i", 0.1346, 0, 0.6159], ["O", "4i", 0.1669, 0, 0.9157], ["O", "4i", 0.2392, 0, 0.2406], ["O", "4i", 0.2965, 0, 0.5716], ["O", "4i", 0.3581, 0, 0.887]], "relaxed_in": "r²SCAN", "starting_structure": "a measured one from the Crystallography Open Database"}, "values": {"band_gap_by_HISS_in_eV": 5.24, "excess_of_the_least_direct_gap_over_the_band_gap_by_HISS_in_eV": 0.07}, "notes_on_the_results": {"notes": ["Band gap (HISS): 5.24 eV, indirect, from the zone-boundary point k = (0.5, 0.5, −0.5) to a point near k = (1, 0.2, 0). The least direct gap is 5.31 eV, at a point near k = (1, 0.38, 0). r²SCAN's own gap is 3.29 eV, from the zone-boundary point k = (0.5, 0.5, −0.5) to Γ, and its least direct gap is 3.37 eV. Here k is in the reciprocal axes of the conventional cell."]}, "run_times": {"this_calculation": ["HISS single point with band energies (21 atoms, 25 k-points, bands at 8 k-points): 2.5 min on 16 vCPUs (Intel Xeon)."]}}